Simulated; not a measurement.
{"formula": "Mg2Au2Sn", "space_group": "P4/mbm", "property": "orbital make-up of the electronic states", "method": {"name": "r²SCAN, with Löwdin's projections of the states", "program": "our DFT code", "known_error": "In our tests on 61 crystals, our DFT code and VASP agreed within 0.05 eV on a centre and 1 point on a share nine times in ten, but another choice of orbitals often changes a share by 10 to 60% of itself, and typically moves a centre by 0.1 eV, or by 0.3 for an early metal's d and 0.7 for a metal's p."}, "notes": ["Our DFT code projects the states on free atoms' orbitals, made orthogonal by Löwdin's method, and our own script averages over energy, so counts and shares are approximate.", "A shell's centre is the mean energy of the middle 80% of its filled states, over all its element's atoms, and its marks are the means around their 10% and 90% points. Its count includes its share of the bonds, so a formally empty shell has one too.", "Energies are from the Fermi level, and states are counted down to −12 eV, or −17 for Sn 5s and Sn 5p. A shell may have gaps between its marks, so its centre is a mean and needn't be a level. Weight in a distant band can pull a mark far out, and the centre too.", "Densities of states are of both spins, and are converged to about 5%, except beside narrow peaks and in dips. Those at the Fermi level are averaged over about 0.1 eV, so beside a steep edge they take in its tail.", "These states are calculated without spin–orbit coupling, which would split Au 5d and Sn 5p."], "caution": "Some of these results are doubtful; see the notes after them.", "values": {"filled_shells": {"Au 5d": {"electrons_per_atom": 9.8, "centre_eV": -5.17, "lower_mark_eV": -6.1, "upper_mark_eV": -4.0}, "Sn 5s": {"electrons_per_atom": 1.7, "centre_eV": -7.19, "lower_mark_eV": -9.7, "upper_mark_eV": -2.3}, "Sn 5p": {"electrons_per_atom": 3.2, "centre_eV": -3.2, "lower_mark_eV": -6.9, "upper_mark_eV": -0.5}}, "states_at_the_fermi_level_per_eV_per_atom": 0.27, "mean_states_per_eV_per_atom_in_ranges_from_the_fermi_level": {"−1.5 to 0 eV": 0.31, "−0.3 to 0 eV": 0.33, "0 to 0.3 eV": 0.23, "0 to 1.5 eV": 0.31}, "shares_at_the_fermi_level_percent": {"Sn 5p": 34, "Au 5d": 6, "Sn 5s": 4, "the rest": 55}, "states_at_the_fermi_level_per_eV_per_atom_of_its_element": {"Au 5d": 0.041, "Sn 5s": 0.059, "Sn 5p": 0.45}}, "structure": {"cell": {"a": 7.747, "c": 3.249}, "sites": [["Mg", "4g", 0.1594, 0.6594, 0], ["Au", "4h", 0.3641, 0.8641, 0.5], ["Sn", "2b", 0, 0, 0.5]], "relaxed_in": "r²SCAN", "starting_structure": "a calculated one from the Alexandria database"}, "ground_state": {"method": "r²SCAN", "program": "our DFT code", "energy_above_hull_meV_per_atom": 90, "magnetic_order": "none"}, "notes_on_the_results": {"notes": ["Within 1.5 eV of the Fermi level the density of states, per eV and atom and averaged over about 0.1 eV, is highest (0.39) at +0.80 eV. Within 1.5 eV of the Fermi level it is lowest (0.23) at +0.10 eV.", "The rest of the states lies in shells that aren't named, such as most elements' outer s, or in no orbital, as between the atoms. At the Fermi level it is so large that the named shells are a poor description. Most metals' empty p shells aren't projected on, so their neighbours' counts and shares take in part of that weight."]}, "run_times": {"this_property": ["Our DFT code, r²SCAN single point with density of states (10 atoms, 275 k-points, 1,620-point k-mesh for the density of states): 16 s on 16 vCPUs (AMD EPYC)."]}}